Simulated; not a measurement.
{"series": "Ru(C2H5)F4* → Ru(C2H4)F4* + H*, on the clean faces of conductors", "what_changes": "the face", "about": "These values are gathered from the members' own records, and the series may have further members that aren't given here. A pair of members is compared in the methods that have both. The methods disagree on it if two put it in opposite orders, each by more than any stated margin, and it's otherwise too close to tell if one is within that margin. Signs are counted likewise. A percentage is null where the mean size is within the margin. Agreement between methods doesn't show that they're right.", "quantities": [{"quantity": "the reaction's energy, in eV", "methods_and_checks": ["Plane-wave PAW DFT. rev-vdW-DF2 made the structures and vibrations, from starts that learned potentials proposed, and r²SCAN+rVV10, optB88-vdW and RPBE are single points on those structures. optB88-vdW is close kin to rev-vdW-DF2, so their agreement shows little, and RPBE has no dispersion, so it binds large fragments too weakly. A star marks what is adsorbed. Each fragment is alone in its cell on a clean face, where a film that grows is crowded and rough. Energies are electronic, with no zero-point energy unless they say so. Against 9 binding energies of H, O and small molecules on Ru, Rh and Ir, derived from measurements, the mean absolute error was 0.33 eV (29% of the mean size) in rev-vdW-DF2, 0.49 (43%) in r²SCAN+rVV10, 0.33 (29%) in optB88-vdW and 0.29 (25%) in RPBE. In rev-vdW-DF2, all of them were too strong. RPBE's error is mostly that of NH₃ and two alkanes, which it binds too weakly or not at all. In rev-vdW-DF2, 7 differences between them of over 0.2 eV (0.61 on average) were 25% off, and 100% had the right sign. So rev-vdW-DF2 missed our pass mark (0.2 eV and 25%, with differences under 50% off and 85% right in sign). Trends between faces are barely tested. No measured case had a halogen, a precursor or a large ligand, or was on Mo or a compound. In all 26 whole reactions that were checked against tabulated enthalpies (of metal halides, carbonyls and RuO₄), all four methods put the way from the gaseous precursor to the film too far uphill, by a mean 1.6 to 1.9 eV a molecule (47% to 57% of the mean size). Their spread doesn't show this error, and how it's shared among the steps is unknown."], "members": [{"member": "Ru(0001)", "rev-vdW-DF2": -0.27, "r²SCAN+rVV10": -0.42, "optB88-vdW": -0.34, "RPBE": -0.33}, {"member": "RuAl(100)", "rev-vdW-DF2": 0.0, "r²SCAN+rVV10": 0.04, "optB88-vdW": -0.05, "RPBE": 0.13}, {"member": "RuAl(110)", "rev-vdW-DF2": -0.32, "r²SCAN+rVV10": -0.4, "optB88-vdW": -0.29, "RPBE": -0.22}], "agreement": {"margin": 0.05, "all methods but RPBE": {"on_each_member's_sign": {"agree": 2, "disagree": 0, "too_close_to_tell": 1}, "on_each_pair's_order": {"agree": 2, "disagree": 0, "too_close_to_tell": 1}}, "all methods": {"on_each_member's_sign": {"agree": 2, "disagree": 0, "too_close_to_tell": 1}, "on_each_pair's_order": {"agree": 2, "disagree": 0, "too_close_to_tell": 1}}, "r²SCAN+rVV10 against rev-vdW-DF2": {"on_each_member's_sign": {"agree": 2, "disagree": 0, "too_close_to_tell": 1}, "on_each_pair's_order": {"agree": 2, "disagree": 0, "too_close_to_tell": 1}, "mean_difference": -0.0633, "mean_absolute_difference_as_percent_of_the_mean_size": 45.8, "mean_absolute_difference_in_changes_between_members_as_percent_of_their_mean_size": 59.4}, "optB88-vdW against rev-vdW-DF2": {"on_each_member's_sign": {"agree": 2, "disagree": 0, "too_close_to_tell": 1}, "on_each_pair's_order": {"agree": 2, "disagree": 0, "too_close_to_tell": 1}, "mean_difference": -0.03, "mean_absolute_difference_as_percent_of_the_mean_size": 25.4, "mean_absolute_difference_in_changes_between_members_as_percent_of_their_mean_size": 31.3}, "RPBE against rev-vdW-DF2": {"on_each_member's_sign": {"agree": 2, "disagree": 0, "too_close_to_tell": 1}, "on_each_pair's_order": {"agree": 2, "disagree": 0, "too_close_to_tell": 1}, "mean_difference": 0.0567, "mean_absolute_difference_as_percent_of_the_mean_size": 49.2, "mean_absolute_difference_in_changes_between_members_as_percent_of_their_mean_size": 59.4}}}, {"quantity": "the barrier, as the rise from the reactants to the highest of them, the top and the products, in eV", "methods_and_checks": ["Plane-wave PAW DFT. rev-vdW-DF2 made the structures and vibrations, from starts that learned potentials proposed, and r²SCAN+rVV10, optB88-vdW and RPBE are single points on those structures. optB88-vdW is close kin to rev-vdW-DF2, so their agreement shows little, and RPBE has no dispersion, so it binds large fragments too weakly. A star marks what is adsorbed. Each fragment is alone in its cell on a clean face, where a film that grows is crowded and rough. Energies are electronic, with no zero-point energy unless they say so. Against 15 barriers of small molecules on Ru, Rh, Ir and NiAl, derived from measurements (three are those of functionals that match molecular beams, one of them RPBE), the mean absolute error was 0.41 eV (46% of the mean size) in rev-vdW-DF2, 0.50 (55%) in r²SCAN+rVV10, 0.35 (39%) in optB88-vdW and 0.16 (18%) in RPBE. On average rev-vdW-DF2 put the 7 from the gas 0.56 eV (77%) too low, the 5 splittings on the surface 0.29 eV (31%) too low and the 3 recombinations 0.28 eV (22%) too high. In rev-vdW-DF2, 29 differences between them of over 0.2 eV (0.87 on average) were 58% off, and 86% had the right sign. So rev-vdW-DF2 missed our pass mark (0.2 eV and 25%, with differences under 50% off and 85% right in sign). RPBE met it. Trends between faces are barely tested. No measured case had a halogen, a precursor or a large ligand, or was on Mo or a silicide. In all 26 whole reactions that were checked against tabulated enthalpies (of metal halides, carbonyls and RuO₄), all four methods put the way from the gaseous precursor to the film too far uphill, by a mean 1.6 to 1.9 eV a molecule (47% to 57% of the mean size). Their spread doesn't show this error, and how it's shared among the steps is unknown."], "members": [{"member": "Ru(0001)", "rev-vdW-DF2": 0.71, "r²SCAN+rVV10": 0.73, "optB88-vdW": 0.83, "RPBE": 0.96}, {"member": "RuAl(100)", "rev-vdW-DF2": 2.15, "r²SCAN+rVV10": 2.31, "optB88-vdW": 2.31, "RPBE": 2.47}, {"member": "RuAl(110)", "rev-vdW-DF2": 1.05, "r²SCAN+rVV10": 1.14, "optB88-vdW": 1.07, "RPBE": 1.33}], "agreement": {"margin": 0.05, "all methods but RPBE": {"on_each_member's_sign": {"agree": 3, "disagree": 0}, "on_each_pair's_order": {"agree": 3, "disagree": 0}}, "all methods": {"on_each_member's_sign": {"agree": 3, "disagree": 0}, "on_each_pair's_order": {"agree": 3, "disagree": 0}}, "r²SCAN+rVV10 against rev-vdW-DF2": {"on_each_member's_sign": {"agree": 3, "disagree": 0}, "on_each_pair's_order": {"agree": 3, "disagree": 0}, "mean_difference": 0.09, "mean_absolute_difference_as_percent_of_the_mean_size": 6.9, "mean_absolute_difference_in_changes_between_members_as_percent_of_their_mean_size": 9.7}, "optB88-vdW against rev-vdW-DF2": {"on_each_member's_sign": {"agree": 3, "disagree": 0}, "on_each_pair's_order": {"agree": 3, "disagree": 0}, "mean_difference": 0.1, "mean_absolute_difference_as_percent_of_the_mean_size": 7.7, "mean_absolute_difference_in_changes_between_members_as_percent_of_their_mean_size": 9.7}, "RPBE against rev-vdW-DF2": {"on_each_member's_sign": {"agree": 3, "disagree": 0}, "on_each_pair's_order": {"agree": 3, "disagree": 0}, "mean_difference": 0.283, "mean_absolute_difference_as_percent_of_the_mean_size": 21.7, "mean_absolute_difference_in_changes_between_members_as_percent_of_their_mean_size": 4.9}}}]}